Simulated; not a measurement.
{"formula": "Mo", "space_group": "Im-3m", "property": "the elastic constants, and the bulk, shear and Young's moduli", "method": {"name": "small strains, starting from the crystal as relaxed in OFR2", "program": "VASP 6.6.1", "run_in": "OFR2", "as_run": ["VASP strained the relaxed crystal, in OFR2."], "in_general": "The cell is strained slightly along each independent direction, its atoms are relaxed, and the elastic constants are read from the stresses, in the ground state's own method and magnetic order. The moduli are Hill's means for a dense polycrystal at 0 K. They say how a perfect crystal gives at first, and nothing of when it yields or breaks. Our DFT code, VASP or ABINIT gives the forces and stresses, and our own scripts fit the constants to them. Outside our DFT code they also relax the atoms, and they correct VASP's stress for its cutoff."}, "notes": ["VASP strained the relaxed crystal, in OFR2."], "values": {"bulk_modulus_in_GPa": 278, "shear_modulus_in_GPa": 125, "Young's_modulus_in_GPa": 326}, "structure": {"cell": {"a": 3.137}, "sites": [["Mo", "2a", 0, 0, 0]], "relaxed_in": "OFR2", "starting_structure": "a measured one from the Crystallography Open Database"}, "notes_on_the_results": {"notes": ["Elastic constants in GPa (atoms relaxed under strains of about 2%): C₁₁ = 491, C₁₂ = 172, C₄₄ = 106.", "A polycrystal, by Hill's mean: bulk modulus 278 GPa, shear modulus 125 GPa, Young's modulus 326 GPa, Poisson's ratio 0.30."]}, "run_times": {"this_calculation": ["The learned potential PET-OMat, finite-difference Hessian to precondition DFT's relaxation, 2 runs (1 atom): 1 to 2 s each on 4 vCPUs (AMD EPYC).", "VASP, OFR2 relaxation in a fixed cell for the elastic constants, 2 runs (1 atom, 30×30×30 k-mesh, 1 step): 2.4 to 2.9 min each on 16 vCPUs (AMD EPYC).", "Together these used 86 vCPU-minutes."]}}